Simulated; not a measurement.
{"formula": "Sc5Ag4Zn", "space_group": "P4/mmm", "property": "surface energy and work function", "of": {"face": "(0 0 1)", "terminations": ["Ag, with Sc at 1.71 Å, Ag at 3.43 Å, Sc at 5.15 Å, Ag at 6.88 Å, Sc at 8.58 Å and Zn at 10.20 Å beneath it as cut", "Sc, with Ag at 1.73 Å, Sc at 3.44 Å and Zn at 5.05 Å beneath it as cut"]}, "method": {"name": "r²SCAN on a slab", "program": "dft", "known_error": "In our r²SCAN tests, work functions were 0.2 eV too low on average and up to 0.7 (37 faces of 16 crystals), and five elements' mean surface energies within 21% of measurement; compounds' are untested."}, "notes": ["The surface stress is rough: in our test on one face of a metal, it went from 0.8 to 1.9 N/m with the mesh and the thickness.", "The cut breaks 34.6 Sc–Ag (2.95 Å), 8.6 Ag–Ag (3.45 Å) and 8.6 Sc–Sc (3.43 Å) bonds per nm², for the two new faces together.", "The slab's two sides differ, so its energy and stress are their means, and any pair of numbers is in the order of the terminations.", "The slab is bare and stoichiometric. A learned potential (PET-OMat) chose its cut and starting positions, from which r²SCAN relaxed it, with its middle held. A reconstruction may have been missed, and no other thickness was tried."], "structure": {"cell": {"a": 3.401, "c": 16.968}, "sites": [["Sc", "1a", 0, 0, 0], ["Sc", "2g", 0, 0, 0.2022], ["Sc", "2g", 0, 0, 0.4048], ["Ag", "2h", 0.5, 0.5, 0.1011], ["Ag", "2h", 0.5, 0.5, 0.3044], ["Zn", "1d", 0.5, 0.5, 0.5]], "relaxed_in": "r²SCAN", "starting_structure": "a calculated one from the Open Quantum Materials Database", "slab": {"atoms": 10, "thickness_A": 17.0, "surface_cell": {"a": 3.4, "b": 3.4, "gamma": 90.0}}}, "values": {"mean_surface_energy_J_per_m2": 1.46, "work_function_eV": [4.09, 3.43], "mean_tensile_surface_stress_averaged_over_directions_N_per_m": 1.3, "outer_atoms_move_out_from_slab_middle_A": [{"Ag": -0.04}, {"Sc": -0.09}]}, "ground_state": {"method": "r²SCAN", "program": "dft", "energy_above_hull_meV_per_atom": 0, "magnetic_order": "none"}, "notes_on_the_results": {"notes": ["Another cut of this face gives 1.4 J/m², as the mean of its two sides."]}, "run_times": {"this_property": ["The learned potential PET-OMat, first guess at the structure, which DFT may not use (10 atoms): 12 s on 4 vCPUs (AMD EPYC).", "The learned potential PET-OMat, screening and relaxations of candidate slabs, 4 runs (at most 112 atoms): from 20 s (1 face) to 3.3 min (15 faces) on 16 vCPUs (AMD EPYC), summing to 4.9 min.", "r²SCAN relaxation in a fixed cell, 5 runs (cell with vacuum, 4 steps): from 19 s (10 atoms, 121 k-points) to 2.5 min (40 atoms, 33 k-points) on 16 vCPUs (Intel Xeon), summing to 5.9 min.", "r²SCAN single point, 6 runs: from 21 s (10 atoms, 1,024 k-points) to 2.6 min (40 atoms, 64 k-points, cell with vacuum) on 16 vCPUs, summing to 7.4 min.", "r²SCAN single point, 2 runs (10 atoms, 256 k-points, cell with vacuum): 57 to 66 s each on 4 vCPUs (Intel Xeon).", "Together these used 5.0 vCPU-hours.", "These runs were for 5 cuts of its faces together."]}}